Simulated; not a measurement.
{"formula": "BaBi2Se4", "space_group": "Cmcm", "property": "surface energy and band edges", "of": {"face": "(1 3 0)", "termination": "BaSe, with 2 Se at 0.43 Å beneath it as cut"}, "method": {"name": "r²SCAN+rVV10 on a slab, with HSE06 for the band edges that are marked so", "program": "dft", "known_error": "In our tests on ten faces, ionisation energies were on average 0.4 eV off in HSE06 and 0.8 in r²SCAN, and up to 1.1 and 1.7 too low (MgO), and seven faces' affinities 0.3 and 0.4 eV off on average, and up to 0.9 and 1.2; the surface energy is untested."}, "notes": ["The cut breaks 5.9 Bi–Se (2.91 to 3.01 Å) and 4.4 Ba–Se (3.17 to 3.34 Å) bonds per nm², for the two new faces together.", "The slab is bare and stoichiometric. A learned potential (PET-OMat) chose its cut and starting positions, from which r²SCAN+rVV10 relaxed it, with its middle held. A reconstruction may have been missed.", "The remaining notes are on the crystal's structure and ground state.", "The ground state's two gaps alone don't show whether spin–orbit coupling has inverted the bands.", "Without spin–orbit coupling, the gap in r²SCAN+rVV10 of a compound of Pb, Bi or Po can be far wider than the real one, as it is in PbTe and Bi₂Te₃.", "With spin–orbit coupling a gap in r²SCAN+rVV10 is usually too narrow, unless the bands are inverted, so it needn't be nearer the real one than the gap without."], "caution": "Some of these results are doubtful; see the notes after them.", "values": {"surface_energy_J_per_m2": 0.42, "ionisation_energy_eV": 4.76, "electron_affinity_eV": 3.87, "ionisation_energy_hse06_eV": 4.9, "electron_affinity_hse06_eV": 3.79, "gap_at_face_eV": 0.89, "tensile_surface_stress_averaged_over_directions_N_per_m": 0.1, "outer_atoms_move_out_from_slab_middle_A": {"Se": 0.27, "Ba": -0.16}}, "structure": {"cell": {"a": 4.261, "b": 13.914, "c": 14.407}, "sites": [["Ba", "4c", 0, 0.1114, 0.25], ["Bi", "8f", 0, 0.3655, 0.0689], ["Se", "4a", 0, 0, 0], ["Se", "4c", 0, 0.4427, 0.25], ["Se", "8f", 0, 0.2687, 0.6146]], "relaxed_in": "r²SCAN+rVV10", "starting_structure": "a calculated one from the Alexandria database", "slab": {"atoms": 84, "thickness_A": 18.8, "surface_cell": {"a": 9.45, "b": 14.41, "gamma": 90.0}}}, "ground_state": {"method": "r²SCAN+rVV10", "program": "dft", "energy_above_hull_meV_per_atom": 39, "magnetic_order": "none"}, "notes_on_the_results": {"notes": ["The values leave out spin–orbit coupling, which takes the crystal's gap from 0.89 to 0.24 eV, and can move both band edges. If it inverts the bands, the real face may have states that cross the gap.", "The remaining notes are on the crystal's structure and ground state.", "The crystal lies 39 meV per atom above another structure of this formula, one built by analogy with a form of BaBi₂S₄, in space group P-6."]}, "run_times": {"this_property": ["The learned potential PET-OMat, first guess at the structure, which DFT may not use (14 atoms): 10 s on 4 vCPUs (AMD EPYC).", "The learned potential PET-OMat, screening and relaxations of candidate slabs, 3 runs (at most 128 atoms): from 77 s (1 face) to 8.6 min (13 faces) on 16 vCPUs, summing to 11 min.", "r²SCAN+rVV10 single point, 8 runs: from 28 s (14 atoms, 96 k-points) to 1.8 min (112 atoms, 6 k-points, cell with vacuum) on 16 vCPUs (AMD EPYC), summing to 7.1 min.", "r²SCAN+rVV10 single point (14 atoms, 16 k-points, cell with vacuum): 22 s on 4 vCPUs (AMD EPYC).", "r²SCAN+rVV10 single point, 5 runs: from 12 s (14 atoms, 84 k-points) to 2.3 min (28 atoms, 21 k-points, cell with vacuum) on 4 vCPUs, summing to 5.5 min.", "r²SCAN+rVV10 relaxation in a fixed cell, 2 runs (cell with vacuum, 5 steps): 76 s (28 atoms, 12 k-points) and 2.1 min (14 atoms, 36 k-points) on 4 vCPUs.", "r²SCAN+rVV10 relaxation in a fixed cell, 5 runs (cell with vacuum): from 43 s (28 atoms, 36 k-points, 5 steps) to 3.2 min (112 atoms, 4 k-points, 9 steps) on 16 vCPUs (AMD EPYC), summing to 9.1 min.", "r²SCAN+rVV10 single point with band energies, 3 runs (cell with vacuum): from 87 s (28 atoms, 28 k-points, bands at 32 k-points) to 4.7 min (112 atoms, 6 k-points, bands at 12 k-points) on 16 vCPUs (AMD EPYC), summing to 8.8 min.", "r²SCAN+rVV10 single point with band energies, 2 runs (14 atoms, bands at 1 k-point): 21 s (40 k-points) and 24 s (54 k-points) on 4 vCPUs (AMD EPYC).", "HSE06 single point with band energies (14 atoms, 40 k-points, bands at 2 k-points): 44 s on 32 vCPUs (Intel Xeon).", "HSE06 single point, 2 runs (cell with vacuum): 49 s (14 atoms, 16 k-points) and 5.2 min (56 atoms, 4 k-points) on 16 vCPUs (AMD EPYC).", "Together these used 12 vCPU-hours.", "These runs were for 4 cuts of its faces together."]}}